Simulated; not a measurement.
{"formula": "RbTlCuCl4", "space_group": "P2_1/m", "property": "orbital make-up of the electronic states", "method": {"name": "r²SCAN+U+rVV10 (U = 3 eV on Cu), with Löwdin's projections of the states", "program": "our DFT code", "known_error": "In our tests on eleven compounds of Cr to Ni, VASP's U, which acts on other orbitals than our DFT code's, gave the d states 1 to 9 points more of the valence edge, in one made the lowest empty state another band's, and moved the d states' centre up by up to 0.4 eV and the anion's p down by up to 0.6 in the five where those were compared, while another choice of orbitals often changes a share by 10 to 60% of itself."}, "notes": ["Our DFT code projects the states on free atoms' orbitals, made orthogonal by Löwdin's method, and our own script averages over energy, so counts and shares are approximate.", "A shell's centre is the mean energy of the middle 80% of its filled states, over all its element's atoms, and its marks are the means around their 10% and 90% points. Its count includes its share of the bonds, so a formally empty shell has one too.", "Energies are from the valence-band top, and states are counted down to −12 eV, or −17 for Rb 4p, Tl 6s, Tl 6p and Cl 3p. A shell may have gaps between its marks, so its centre is a mean and needn't be a level. Weight in a distant band can pull a mark far out, and the centre too.", "The U lowers the filled states of the shell that it acts on and raises the empty ones, so these figures depend on its size.", "The shares of the highest filled and the lowest empty state are means over any states that are degenerate with them. Those within 0.3 eV can differ, since a flatter band nearby can outweigh that state.", "The rest of the states lies in shells that aren't named, such as most elements' outer s, or in no orbital, as between the atoms. Most metals' empty p shells aren't projected on, so their neighbours' counts and shares take in part of that weight.", "These states are calculated without spin–orbit coupling, which would split Rb 4p and Tl 6p.", "The remaining notes are on the crystal's structure and ground state.", "In our tests on five chlorides and bromides, the gap in r²SCAN with a U was up to 1.5 eV too narrow.", "r²SCAN+U+rVV10 can choose the wrong magnetic order, or give one to a crystal that really has none.", "Where Cu is beyond divalent, the gap and the moments can be false: r²SCAN with a U gave both to LaCuO₃, whose films are paramagnetic metals (Wang et al., arXiv:2504.07369, 2025)."], "caution": "The crystal's structure or ground state is in some doubt; see the notes after the results.", "structure": {"cell": {"a": 6.526, "b": 7.138, "c": 9.162, "beta": 111.6}, "sites": [["Rb", "2e", 0.2026, 0.25, 0.0496], ["Tl", "2e", 0.2819, 0.25, 0.5732], ["Cu", "2e", 0.7783, 0.25, 0.2105], ["Cl", "2e", 0.619, 0.25, 0.385], ["Cl", "2e", 0.6532, 0.25, 0.9482], ["Cl", "4f", 0.0096, 0.0103, 0.7265]], "relaxed_in": "r²SCAN+U+rVV10 (U = 3 eV on Cu)", "starting_structure": "a calculated one from the Alexandria database"}, "values": {"filled_shells": {"Rb 4p": {"electrons_per_atom": 6.0, "centre_eV": -8.97, "lower_mark_eV": -9.1, "upper_mark_eV": -8.9}, "Tl 6s": {"electrons_per_atom": 1.9, "centre_eV": -2.8, "lower_mark_eV": -4.4, "upper_mark_eV": -0.2}, "Tl 6p": {"electrons_per_atom": 0.7, "centre_eV": null, "lower_mark_eV": null, "upper_mark_eV": -0.9}, "Cu 3d": {"electrons_per_atom": 9.3, "centre_eV": -3.45, "lower_mark_eV": -4.7, "upper_mark_eV": -1.0}, "Cl 3p": {"electrons_per_atom": 5.6, "centre_eV": -1.66, "lower_mark_eV": -3.8, "upper_mark_eV": -0.5}}, "shares_within_0.3_eV_of_the_valence_band_top_percent": {"Cl 3p": 72, "Tl 6s": 13, "Cu 3d": 13, "Tl 6p": 1, "the rest": 1}, "shares_within_0.3_eV_of_the_conduction_band_bottom_percent": {"Cu 3d": 54, "Cl 3p": 41, "Tl 6s": 1, "Tl 6p": 1, "the rest": 3}, "shares_of_the_highest_filled_state_percent": {"Cl 3p": 78, "Cu 3d": 21, "the rest": 1}, "shares_of_the_lowest_empty_state_percent": {"Cu 3d": 57, "Cl 3p": 38, "Tl 6p": 1, "the rest": 3}}, "ground_state": {"method": "r²SCAN+U+rVV10", "program": "our DFT code", "energy_above_hull_meV_per_atom": 54, "magnetic_order": "antiferromagnetic", "kind_of_order_is_decided_in_this_method": false}, "notes_on_the_results": {"notes": ["Part of Tl 6p lies far down, among the s bands, which pull its lower mark down to −14.2 eV, and can pull its centre too, which comes out at −4.60 eV, so neither is given as a value.", "The highest energy at which Rb 4p holds most of the states is −8.89 eV, and the next band begins 3.60 eV above that.", "The remaining notes are on the crystal's structure and ground state.", "The magnetic order is undecided, since the lowest states are too close to rank with confidence.", "The gap depends on the order: in r²SCAN+U+rVV10 and on the same k-points, another state, with a net moment of 1.0 μB per formula unit, has a gap that is 0.11 eV narrower.", "The electrons with a U may settle in several states, and this is the lowest that a search found in this cell."]}, "run_times": {"this_property": ["Our DFT code, r²SCAN+U+rVV10 single point with density of states (28 atoms, 48 k-points, 280-point k-mesh for the density of states, spin-polarised): 5.7 min on 16 vCPUs (Intel Xeon)."]}}